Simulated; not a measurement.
{"step": "Ir(cyclo[CCHCHCHCH])* → Ir* + cyclo[CCHCHCHCH]*", "covered_by": "AlCl*, 5 in the cell, or 4.9 a nm²", "face": "IrAl(110)", "about": "Part of a network of reactions for the thermal atomic layer deposition of IrAl on itself. The slab was cut from the crystal at rev-vdW-DF2's lattice (a = 3.006 Å), and is 6.5 Å thick, with its lowest 50% of atoms held and Al and Ir outermost. In rev-vdW-DF2 it had the lowest surface energy, by only 1 to 3%, of 8 endings of 5 low-index faces that aren't polar, each in its smallest cell, at chemical potentials midway between those of the film's equilibria with its two neighbouring solids. In rev-vdW-DF2's tests of this slab with Cl, CO and an adatom, a finer k-mesh than the energies' moved an energy of adsorption by up to 0.04 eV (2.2%), a wider cell (where the site was the same) by 0.02 eV (1.0%), and more held layers by 0.08 eV (4.1%), where the percentages are of those energies' mean size.", "method": "Plane-wave PAW DFT in our DFT code. rev-vdW-DF2 made the structures and vibrations, from starts that learned potentials proposed, and r²SCAN+rVV10, optB88-vdW and RPBE are single points on those structures. optB88-vdW is close kin to rev-vdW-DF2, so their agreement shows little. RPBE has no dispersion, so it binds large fragments too weakly, to the slab and to each other. A star marks what is adsorbed. Energies are electronic, with no zero-point energy unless they say so. PET-MAD ran with D3 dispersion. The slab is Al32Ir32, with its lowest 32 atoms held, in a cell of 1.02 nm² by 25 Å, with a dipole correction. Its k-mesh is 2×2 shifted for structures and 3×3 for energies, which are extrapolated from a Gaussian smearing of 0.2 eV. Each energy had a search for lower electronic states. rev-vdW-DF2's also tested for a magnet, and the other methods have spin only where it found one. In a bond or a structure the slab's atoms are marked (s) and the layer's (l), and z is from the slab's highest atom under the layer alone. Atoms count as bonded within 1.22 times the sum of their covalent radii plus 0.1 Å, and hollows of different stacking aren't told apart. Wavenumbers are with the slab held still, so by the reduced mass the stretch of a bond to one of its atoms is too low, by up to about half where that atom is much the lighter. The layer is held still too, so the stretch of a heavy atom's bond to one of its light atoms can be several times too low. The layer's copies are spectators, and whatever the equation names is added to them. Every structure has that same count, which stay whole on the slab but are arranged anew, and its energy is taken against the layer alone, as its own search arranged it, which needn't be the lowest way. What is added can squeeze the spectators into the rest of a small cell, which can cost more than on a wide face at this coverage. Only a metal atom that is added, bare or in a complex, may bond to spectators, and not if one of its ligands is their like. Any other bond to one counts as another species, and so as another step. Whether such a layer would form, or last at a process's temperature, isn't tested here. Each reactant and product is at its lowest found, in a cell of its own with the whole layer.", "the_layer_alone_in_rev-vdW-DF2": {"copies_by_their_bonds": {"Al to 2 Al and 2 Ir": 5}, "contacts_of_bonding_length_between_copies": {"Al–Cl": 1}}, "search": "The learned potential PET-MAD began 64 scans, tried tops in 160 further arrangements of the spectators, and refined the lowest.", "known_errors": ["Against 15 barriers of small molecules on Ru, Rh, Ir and NiAl, derived from measurements (three are those of functionals that match molecular beams, one of them RPBE), the mean absolute error was 0.41 eV (46% of the mean size) in rev-vdW-DF2, 0.50 (55%) in r²SCAN+rVV10, 0.35 (39%) in optB88-vdW and 0.16 (18%) in RPBE. On average rev-vdW-DF2 put the 7 from the gas 0.56 eV (77%) too low, the 5 splittings on the surface 0.29 eV (31%) too low and the 3 recombinations 0.28 eV (22%) too high. In rev-vdW-DF2, 29 differences between them of over 0.2 eV (0.87 on average) were 58% off, and 86% had the right sign. So rev-vdW-DF2 missed our pass mark (0.2 eV and 25%, with differences under 50% off and 85% right in sign). RPBE met it. Trends between faces are barely tested. No measured case had a halogen, a precursor or a large ligand, or was on Mo or a silicide.", "In all 26 whole reactions that were checked against tabulated enthalpies (of metal halides, carbonyls and RuO₄), all four methods put the way from the gaseous precursor to the film too far uphill, by a mean 1.6 to 1.9 eV a molecule (47% to 57% of the mean size). Their spread doesn't show this error, and how it's shared among the steps is unknown.", "That check is of clean faces. Among spectators only two values were checked, water's binding among O on Ru and CO's barrier to burning among O on Rh (with 0.44 of a layer, against the measured 0.5), and the mean absolute error was 0.18 eV (20% of the mean size) in rev-vdW-DF2, 0.33 (37%) in r²SCAN+rVV10, 0.18 (21%) in optB88-vdW and 0.27 (30%) in RPBE. These are too few for a pass.", "A lower arrangement may exist. A fragment that is no step's reactant has seldom had such a start.", "Of 161 random states and tops on covered faces, a search twice as long from another seed found one lower by over 0.1 eV for 29 (18%), by 1.12 eV at most, and only a higher one for 25. It found one for 1 of the 2 that had none.", "In 14 random cases with no spin in the narrower cells, VASP's r²SCAN+rVV10 gave the saddles' heights over their two ends within 0.008 eV of this program's on average (1.0% of their mean size), and 0.04 eV at worst."], "outcome": "Its barrier is unknown, which doesn't show that the step is slow. DFT converged no saddle on the lowest proposed path, and gave no sound estimate of its top.", "reaction_energy_eV": {"covered": {"rev-vdW-DF2": 0.87, "r²SCAN+rVV10": 0.93, "optB88-vdW": 0.84, "RPBE": 0.87, "range": "0.09 eV, 10% of their mean size (0.09 eV without RPBE)", "signs": "agree"}, "clean": {"rev-vdW-DF2": 1.21, "r²SCAN+rVV10": 1.41, "optB88-vdW": 1.07, "RPBE": 1.3}}, "doubts": ["Some of these results are doubtful; see the notes after them."], "notes_on_the_results": {"doubts": ["In rev-vdW-DF2 2 of 4 starts of Ir(cyclo[CCHCHCHCH])* didn't stay as they were. The lowest of those bonded to a spectator, or changed or pushed off one, 0.14 eV above the given state."]}, "run_times": ["a search for a fragment's layers with the learned potential PET-MAD (86 atoms): 1,811 s on 16 vCPUs (AMD EPYC).", "anneals by molecular dynamics, and relaxations with a learned potential, and not DFT (74 atoms): 81 s on one shared H100.", "relaxations with a learned potential, and not DFT (74 atoms): 1 s on one shared H100.", "rev-vdW-DF2 relaxation of a slab in our DFT code, 4 runs (74 atoms): 66 to 176 s each on 16 vCPUs (AMD EPYC).", "rev-vdW-DF2 single point on a slab in our DFT code, with a search for lower electronic states, 2 runs (74 atoms): 71 to 319 s each on 16 vCPUs (AMD EPYC, Intel Xeon).", "a search for a fragment's poses with the learned potential PET-MAD (74 atoms): 443 s on 16 vCPUs (Intel Xeon).", "a search for a step's saddles with the learned potential PET-MAD, 2 runs (74 to 84 atoms): 951 to 1,786 s each on 16 vCPUs (AMD EPYC, Intel Xeon).", "a search for a fragment's poses among spectators with the learned potential PET-MAD (84 atoms): 361 s on 16 vCPUs (Intel Xeon).", "rev-vdW-DF2 search for a saddle and its ends in our DFT code, with the learned potential PET-MAD choosing the steps (84 atoms): 685 s on 16 vCPUs (AMD EPYC).", "r²SCAN+rVV10 single point on a slab in our DFT code, with a search for lower electronic states (74 atoms): 152 s on 16 vCPUs (AMD EPYC).", "optB88-vdW single point on a slab in our DFT code, with a search for lower electronic states (74 atoms): 53 s on 16 vCPUs (AMD EPYC).", "RPBE single point on a slab in our DFT code, with a search for lower electronic states (74 atoms): 30 s on 16 vCPUs (AMD EPYC).", "rev-vdW-DF2 relaxation of a held top in our DFT code, with the learned potential PET-MAD choosing the steps (84 atoms): 170 s on 16 vCPUs (AMD EPYC)."]}